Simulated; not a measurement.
{"formula": "Gd3NbO7", "space_group": "C222_1", "property": "orbital make-up of the electronic states", "method": {"name": "r²SCAN, with Löwdin's projections of the states", "program": "our DFT code", "known_error": "In our tests on 61 crystals, our DFT code and VASP agreed within 0.05 eV on a centre and 1 point on a share nine times in ten, but another choice of orbitals often changes a share by 10 to 60% of itself, and typically moves a centre by 0.1 eV, or by 0.3 for an early metal's d and 0.7 for a metal's p."}, "notes": ["Our DFT code projects the states on free atoms' orbitals, made orthogonal by Löwdin's method, and our own script averages over energy, so counts and shares are approximate.", "A shell's centre is the mean energy of the middle 80% of its filled states, over all its element's atoms, and its marks are the means around their 10% and 90% points. Its count includes its share of the bonds, so a formally empty shell has one too.", "What a shell has below the lowest energy that is counted, as in the 2s bands of N, O and F, is left out, so its count can be short.", "r²SCAN puts Gd's filled 4f states about 3 eV too high, and its empty ones too low.", "Energies are from the valence-band top, and states are counted down to −12 eV. A shell may have gaps between its marks, so its centre is a mean and needn't be a level. Weight in a distant band can pull a mark far out, and the centre too.", "The shares of the highest filled and the lowest empty state are means over any states that are degenerate with them. Those within 0.3 eV can differ, since a flatter band nearby can outweigh that state.", "The rest of the states lies in shells that aren't named, such as most elements' outer s, or in no orbital, as between the atoms. Most metals' empty p shells aren't projected on, so their neighbours' counts and shares take in part of that weight.", "The d shell of Gd is wide enough to take in part of the neighbours' states, so its weight in the filled states can be too high.", "These states are calculated without spin–orbit coupling, which would split Gd 4f.", "The remaining notes are on the crystal's structure and ground state.", "In a wide-gap oxide of Ti, V, Nb, Ta, Mo or W, the gap in r²SCAN is typically 0 to 15% below the measured edge of absorption, by our tests.", "r²SCAN can choose the wrong magnetic order, or give one to a crystal that really has none."], "caution": "The crystal's structure or ground state is in some doubt; see the notes after the results.", "values": {"filled_shells": {"Gd 5d": {"electrons_per_atom": 1.2, "centre_eV": -2.49, "lower_mark_eV": -4.1, "upper_mark_eV": -1.0}, "Gd 4f": {"electrons_per_atom": 7.1, "centre_eV": -2.27, "lower_mark_eV": -2.7, "upper_mark_eV": -1.5}, "Nb 4d": {"electrons_per_atom": 2.5, "centre_eV": -3.98, "lower_mark_eV": -5.1, "upper_mark_eV": -2.1}, "O 2p": {"electrons_per_atom": 4.9, "centre_eV": -2.11, "lower_mark_eV": -4.1, "upper_mark_eV": -0.6}}, "shares_within_0.3_eV_of_the_valence_band_top_percent": {"O 2p": 82, "Gd 4f": 12, "Gd 5d": 3, "the rest": 3}, "shares_within_0.3_eV_of_the_conduction_band_bottom_percent": {"Nb 4d": 75, "O 2p": 15, "Gd 5d": 5, "Gd 4f": 3, "the rest": 3}, "shares_of_the_highest_filled_state_percent": {"O 2p": 86, "Gd 4f": 10, "Gd 5d": 1, "the rest": 3}, "shares_of_the_lowest_empty_state_percent": {"Nb 4d": 78, "O 2p": 12, "Gd 5d": 6, "Gd 4f": 2, "the rest": 1}}, "structure": {"cell": {"a": 7.601, "b": 10.618, "c": 7.522}, "sites": [["Gd", "4a", 0.0349, 0, 0], ["Gd", "8c", 0.2324, 0.2685, 0.7593], ["Nb", "4a", 0.5024, 0, 0], ["O", "4b", 0, 0.1288, 0.25], ["O", "4b", 0, 0.5653, 0.25], ["O", "4b", 0, 0.8612, 0.25], ["O", "8c", 0.1762, 0.3729, 0.0439], ["O", "8c", 0.204, 0.3778, 0.4771]], "relaxed_in": "r²SCAN", "starting_structure": "a calculated one from the Materials Project"}, "ground_state": {"method": "r²SCAN", "program": "our DFT code", "energy_above_hull_meV_per_atom": 0, "magnetic_order": "antiferromagnetic", "kind_of_order_is_decided_in_this_method": false}, "notes_on_the_results": {"notes": ["The remaining notes are on the crystal's structure and ground state.", "The magnetic order is undecided, since the lowest states are too close to rank with confidence.", "The gap depends on the order: in r²SCAN and on the same k-points, another state, with a net moment of 7.0 μB per formula unit, has a gap that is 0.16 eV narrower."]}, "run_times": {"this_property": ["Our DFT code, r²SCAN single point with density of states (22 atoms, 4×4×4 k-mesh, 648-point k-mesh for the density of states, spin-polarised): 3.3 min on 16 vCPUs (AMD EPYC)."]}}